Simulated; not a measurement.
{"formula": "Tl3RuCl7", "space_group": "Cm", "property": "altermagnetism and spin splitting", "method": {"name": "r²SCAN+rVV10", "program": "dft", "known_error": "Its classing of a given order agreed with a second analysis for all 137 antiferromagnets in our tests, so it is as sure as the calculated order and structure."}, "notes": ["The values leave out spin–orbit coupling.", "The remaining notes are on the crystal's structure and ground state.", "Without a U, the gap in r²SCAN+rVV10 of a compound with moments on an open d shell can be several times too narrow.", "The magnetic orders were compared without spin–orbit coupling, which is strong on Ru, and can change which is lowest.", "r²SCAN+rVV10 can choose the wrong magnetic order, or give one to a crystal that really has none."], "caution": "The crystal's structure or ground state is in some doubt; see the notes after the results.", "values": {"is_altermagnet": false, "largest_spin_moment_within_a_sphere_μB": 1.19}, "structure": {"cell": {"a": 9.368, "b": 9.817, "c": 7.185, "beta": 112.12}, "sites": [["Tl", "2a", 0, 0, 0], ["Tl", "4b", 0.0262, 0.2529, 0.4333], ["Ru", "2a", 0.5171, 0, 0.9225], ["Cl", "2a", 0.3754, 0, 0.1259], ["Cl", "2a", 0.6565, 0, 0.7148], ["Cl", "2a", 0.9762, 0, 0.6024], ["Cl", "4b", 0.1823, 0.3283, 0.1157], ["Cl", "4b", 0.3613, 0.1735, 0.7239]], "relaxed_in": "r²SCAN+rVV10", "starting_structure": "a calculated one from the Alexandria database"}, "ground_state": {"method": "r²SCAN+rVV10", "program": "dft", "energy_above_hull_meV_per_atom": 80, "magnetic_order": "antiferromagnetic"}, "notes_on_the_results": {"notes": ["In the calculated order, spins are parallel out to 6.78 Å, and opposed in all of the Ru–Ru pairs at 7.19 Å and in all at 8.50 Å. The real crystal's pattern can be another.", "It isn't an altermagnet, since a translation takes one spin's atoms to the other's, which makes the two spins' bands the same at every k-point. None of the orders that were searched is one.", "The remaining notes are on the crystal's structure and ground state.", "The crystal's relaxation moved far from the starting structure."]}}